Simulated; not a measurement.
{"series": "The Σ11 (113)[1-10] symmetric tilt boundary in rock salt crystals", "what_changes": "the crystal", "about": "These values are gathered from the members' own records, and the series may have further members that aren't given here. A pair of members is compared in the methods that have both. The methods disagree on it if two put it in opposite orders, each by more than any stated margin, and it's otherwise too close to tell if one is within that margin. Signs are counted likewise. A percentage is null where the mean size is within the margin. Agreement between methods doesn't show that they're right.", "quantities": [{"quantity": "the boundary's energy, in J/m²", "methods_and_checks": [{"for": ["HfN", "TaC", "TiC", "ZrN"], "about": "DFT at 0 K in the DFT code, on the lowest form that a search with potentials found, but for any that was set aside. r²SCAN relaxed it, and PBEsol and RPBE are single points, scaled to their own bulk volumes. The boundary has the crystal's own composition. The parted faces keep the boundary's repeat, with no larger reconstruction, and may keep part of the boundary. A larger repeat or a further search may find a weaker cut. Our energies of conducting compounds' boundaries have no lab check, as we found no usable measurement."}, {"for": ["MgO"], "about": "DFT at 0 K in the DFT code, on the lowest form that a search with potentials found, but for any that was set aside. r²SCAN relaxed it, and HSE06 and PBEsol are single points, scaled to their own bulk volumes. The boundary has the crystal's own composition. The parted faces keep the boundary's repeat, or a small multiple of it, with no larger reconstruction, and may keep part of the boundary. A larger repeat or a further search may find a weaker cut. Too few measurements could be compared to pass or fail our energies of oxides' boundaries. The mean error of r²SCAN was 0.83 J/m² for 2 loosely measured polycrystals, MgO and Al₂O₃ (45% of their size). Two or three ordered boundaries stood for each."}, {"for": ["TiN"], "about": "DFT at 0 K in the DFT code, on the lowest form that a search with potentials found, but for any that was set aside. r²SCAN relaxed it, and PBEsol and RPBE are single points, scaled to their own bulk volumes. The boundary has the crystal's own composition. The parted faces keep the boundary's repeat, or a small multiple of it, with no larger reconstruction, and may keep part of the boundary. A larger repeat or a further search may find a weaker cut. Our energies of conducting compounds' boundaries have no lab check, as we found no usable measurement."}], "members": [{"member": "HfN", "r²SCAN": 1.54, "PBEsol": 2.12, "RPBE": 1.394}, {"member": "MgO", "r²SCAN": 2.734, "HSE06": 2.636, "PBEsol": 2.577}, {"member": "TaC", "r²SCAN": 1.977, "PBEsol": 1.833, "RPBE": 1.752}, {"member": "TiC", "r²SCAN": 1.408, "PBEsol": 1.311, "RPBE": 1.155}, {"member": "TiN", "r²SCAN": 2.696, "PBEsol": 2.869, "RPBE": 2.146}, {"member": "ZrN", "r²SCAN": 2.078, "PBEsol": 2.552, "RPBE": 1.932}], "agreement": {"margin": 0.02, "all methods": {"on_each_member's_sign": {"agree": 6, "disagree": 0}, "on_each_pair's_order": {"agree": 13, "disagree": 2}}, "PBEsol against r²SCAN": {"on_each_member's_sign": {"agree": 6, "disagree": 0}, "on_each_pair's_order": {"agree": 13, "disagree": 2}, "mean_difference": 0.138, "mean_absolute_difference_as_percent_of_the_mean_size": 13.1, "mean_absolute_difference_in_changes_between_members_as_percent_of_their_mean_size": 57.0}, "RPBE against r²SCAN": {"on_each_member's_sign": {"agree": 5, "disagree": 0}, "on_each_pair's_order": {"agree": 10, "disagree": 0}, "mean_difference": -0.264, "mean_absolute_difference_as_percent_of_the_mean_size": 13.6, "mean_absolute_difference_in_changes_between_members_as_percent_of_their_mean_size": 29.4}}}, {"quantity": "the work of separation, in J/m²", "methods_and_checks": [{"for": ["HfN", "TaC", "TiC", "ZrN"], "about": "DFT at 0 K in the DFT code, on the lowest form that a search with potentials found, but for any that was set aside. r²SCAN relaxed it, and PBEsol and RPBE are single points, scaled to their own bulk volumes. The boundary has the crystal's own composition. The parted faces keep the boundary's repeat, with no larger reconstruction, and may keep part of the boundary. A larger repeat or a further search may find a weaker cut. Our energies of conducting compounds' boundaries have no lab check, as we found no usable measurement."}, {"for": ["MgO"], "about": "DFT at 0 K in the DFT code, on the lowest form that a search with potentials found, but for any that was set aside. r²SCAN relaxed it, and HSE06 and PBEsol are single points, scaled to their own bulk volumes. The boundary has the crystal's own composition. The parted faces keep the boundary's repeat, or a small multiple of it, with no larger reconstruction, and may keep part of the boundary. A larger repeat or a further search may find a weaker cut. Too few measurements could be compared to pass or fail our energies of oxides' boundaries. The mean error of r²SCAN was 0.83 J/m² for 2 loosely measured polycrystals, MgO and Al₂O₃ (45% of their size). Two or three ordered boundaries stood for each."}, {"for": ["TiN"], "about": "DFT at 0 K in the DFT code, on the lowest form that a search with potentials found, but for any that was set aside. r²SCAN relaxed it, and PBEsol and RPBE are single points, scaled to their own bulk volumes. The boundary has the crystal's own composition. The parted faces keep the boundary's repeat, or a small multiple of it, with no larger reconstruction, and may keep part of the boundary. A larger repeat or a further search may find a weaker cut. Our energies of conducting compounds' boundaries have no lab check, as we found no usable measurement."}], "members": [{"member": "HfN", "r²SCAN": 3.0, "PBEsol": 2.92, "RPBE": 2.28}, {"member": "MgO", "r²SCAN": 1.72, "HSE06": 1.54, "PBEsol": 1.6}, {"member": "TaC", "r²SCAN": 4.02, "PBEsol": 4.71, "RPBE": 3.47}, {"member": "TiC", "r²SCAN": 4.84, "PBEsol": 5.11, "RPBE": 3.99}, {"member": "TiN", "r²SCAN": 2.17, "PBEsol": 2.19, "RPBE": 1.59}, {"member": "ZrN", "r²SCAN": 2.57, "PBEsol": 2.56, "RPBE": 1.92}], "agreement": {"margin": 0.04, "all methods": {"on_each_member's_sign": {"agree": 6, "disagree": 0}, "on_each_pair's_order": {"agree": 15, "disagree": 0}}, "PBEsol against r²SCAN": {"on_each_member's_sign": {"agree": 6, "disagree": 0}, "on_each_pair's_order": {"agree": 15, "disagree": 0}, "mean_difference": 0.128, "mean_absolute_difference_as_percent_of_the_mean_size": 6.5, "mean_absolute_difference_in_changes_between_members_as_percent_of_their_mean_size": 23.8}, "RPBE against r²SCAN": {"on_each_member's_sign": {"agree": 5, "disagree": 0}, "on_each_pair's_order": {"agree": 10, "disagree": 0}, "mean_difference": -0.67, "mean_absolute_difference_as_percent_of_the_mean_size": 20.2, "mean_absolute_difference_in_changes_between_members_as_percent_of_their_mean_size": 10.9}}}, {"quantity": "the excess volume, in Å³/Å²", "methods_and_checks": [{"for": ["HfN", "TaC", "TiC", "ZrN"], "about": "DFT at 0 K in the DFT code, on the lowest form that a search with potentials found, but for any that was set aside. r²SCAN relaxed it, and PBEsol and RPBE are single points, scaled to their own bulk volumes. The boundary has the crystal's own composition. The parted faces keep the boundary's repeat, with no larger reconstruction, and may keep part of the boundary. A larger repeat or a further search may find a weaker cut. Our energies of conducting compounds' boundaries have no lab check, as we found no usable measurement."}, {"for": ["MgO"], "about": "DFT at 0 K in the DFT code, on the lowest form that a search with potentials found, but for any that was set aside. r²SCAN relaxed it, and HSE06 and PBEsol are single points, scaled to their own bulk volumes. The boundary has the crystal's own composition. The parted faces keep the boundary's repeat, or a small multiple of it, with no larger reconstruction, and may keep part of the boundary. A larger repeat or a further search may find a weaker cut. Too few measurements could be compared to pass or fail our energies of oxides' boundaries. The mean error of r²SCAN was 0.83 J/m² for 2 loosely measured polycrystals, MgO and Al₂O₃ (45% of their size). Two or three ordered boundaries stood for each."}, {"for": ["TiN"], "about": "DFT at 0 K in the DFT code, on the lowest form that a search with potentials found, but for any that was set aside. r²SCAN relaxed it, and PBEsol and RPBE are single points, scaled to their own bulk volumes. The boundary has the crystal's own composition. The parted faces keep the boundary's repeat, or a small multiple of it, with no larger reconstruction, and may keep part of the boundary. A larger repeat or a further search may find a weaker cut. Our energies of conducting compounds' boundaries have no lab check, as we found no usable measurement."}], "members": [{"member": "HfN", "r²SCAN": 0.87}, {"member": "MgO", "r²SCAN": 1.11}, {"member": "TaC", "r²SCAN": 0.1}, {"member": "TiC", "r²SCAN": 0.15}, {"member": "TiN", "r²SCAN": 1.03}, {"member": "ZrN", "r²SCAN": 0.86}]}]}